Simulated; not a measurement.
{"molecule": "MoCp(allyl)", "what": "The cross section and rate for the ionisation of (allyl)(cyclopentadienyl)molybdenum by electrons, with its polarisability, in the gas", "formula": "C8H10Mo", "ligands": {"Cp": "cyclopentadienyl", "allyl": "allyl"}, "about": "Each species is calculated as one molecule in vacuum, in its lowest form found. Molecules are chosen to fill series, and some have never been made.", "series": ["The ions of MCp(allyl), in the gas", "The ions of MoCpX, in the gas", "The ions of MoCp₂₋ₙ(allyl)ₙ, in the gas", "The ions of MoCp(allyl)(CO)ₙ, in the gas"], "method": {"structure": "The lowest form found of the neutral, a triplet, from starts that the learned potential OrbMol-v2 proposed. It was relaxed in ωB97X-D3(BJ), in PySCF.", "cross_section": "The binary-encounter-Bethe (BEB) model of Kim and Rudd (Phys. Rev. A 50, 3954), a formula with no fitted constant, on the binding and kinetic energies of Hartree–Fock orbitals from PySCF 2.15.1. Those are in def2-TZVP. The level with the largest share (70%) of the orbital that ωB97X-D3(BJ)'s ion lacks is moved to ωB97M-V's vertical ionisation energy, as is any that lies above that, and the others keep Hartree–Fock's energies, which are often too deep. The rates depend strongly on those levels, so they're rougher than the peak. It's the total over all the ions that a collision gives, but leaves out excitation followed by autoionisation. Orbitals of like energies are listed together. Atoms beyond Ne have that basis uncontracted, and SBKJC core potentials, after Huo and Kim (Chem. Phys. Lett. 319, 576). Ionisation from those cores is left out.", "on_G₀W₀'s_levels": "The same sum, on ωB97X-D3(BJ)'s orbitals in that basis, with their binding energies from PySCF's G₀W₀ (density-fitted, by analytic continuation), and with no level moved. Each estimates a band of the photoelectron spectrum, without spin–orbit coupling, though beyond about 20 eV a real band often breaks up into satellites. Levels that DFT puts deeper than 40 eV only keep DFT's energies, and are marked so. A level's make-up is Löwdin's, in the free atoms' orbitals. Each spin has levels of its own, which only roughly stand for the ion's multiplets.", "dipole_and_polarisability": "ωB97M-V without its VV10 term, in PySCF, with all electrons in x2c-TZVPPall and diffuse functions. The polarisability is the electronic part alone, from the dipole in small static fields."}, "checks_against_measurements": ["On 1 measured peak cross section of a transition metal's compound, BEB on Hartree–Fock's levels is off by 0.30 Å² (2.0%), but that is too few to judge. BEB on G₀W₀'s levels is off by 9.7%.", "The rates, and the cross sections away from the peak, aren't checked.", "On 23 measured first photoelectron bands of transition metals' compounds (mostly closed shells), G₀W₀ is off by a mean of 0.25 eV (2.6%) and at most 0.7 eV, which passes the limit of 5% that was set beforehand. Their deeper levels aren't checked.", "On 16 measured polarisabilities (of hydrides, halides, three metallocenes and OsO4), ωB97M-V is off by a mean of 0.31 Å³ (3.6%), which passes the limit of 6% that was set beforehand, as do its trends. It had no case like this one, so this counts as unchecked."], "doubts": ["Some of these results are doubtful; see the notes after them."], "vertical_ionisation_energy_eV": {"ωB97M-V": 6.55, "PBE0-D3(BJ)": 6.51, "r²SCAN-D4": 6.44, "B2GP-PLYP-D3(BJ)": 6.43}, "Hartree–Fock_orbitals_[binding_eV,kinetic_eV,electrons]": [[6.9, 39.7, 1], [7.6, 35.0, 1, "moved to the ionisation energy"], [8.7, 30.9, 1], [8.9, 45.6, 1], [9.5, 32.3, 1], [9.5, 43.5, 1], [9.7, 31.4, 1], [9.8, 39.0, 2], [10.4, 39.2, 1], [11.0, 32.0, 1], [11.3, 30.8, 1], [13.7, 30.8, 3], [13.8, 28.9, 1], [14.6, 36.5, 4], [14.9, 26.6, 2], [15.3, 31.4, 3], [15.4, 33.9, 3], [17.0, 26.9, 2], [19.5, 26.9, 2], [20.2, 31.3, 2], [20.4, 35.6, 4], [24.2, 37.1, 2], [26.5, 41.3, 4], [28.4, 39.7, 2], [32.1, 38.8, 2], [46.9, 50.5, 2], [49.1, 48.6, 1], [51.5, 49.3, 3], [79.3, 32.9, 1], [82.2, 32.5, 1], [305.6, 435.9, 16]], "BEB_cross_section_Å²": {"8 eV": 0.392, "10 eV": 1.3, "12 eV": 2.98, "15 eV": 5.56, "20 eV": 10.5, "30 eV": 17.6, "50 eV": 23.2, "70 eV": 24.3, "100 eV": 23.4, "200 eV": 18.4, "500 eV": 10.7, "1000 eV": 6.5}, "its_peak": {"eV": 71, "Å²": 24.3}, "BEB_rate_coefficient_for_Maxwellian_electrons_m³_per_s": {"kT = 2 eV": {"value": 1.7e-15, "with_the_methods'_highest_and_lowest_ionisation_energies": [1.7e-15, 1.8e-15]}, "kT = 3 eV": {"value": 9.1e-15, "with_the_methods'_highest_and_lowest_ionisation_energies": [9.1e-15, 9.3e-15]}, "kT = 5 eV": {"value": 4.4e-14, "with_the_methods'_highest_and_lowest_ionisation_energies": [4.4e-14, 4.5e-14]}, "kT = 10 eV": {"value": 1.9e-13, "with_the_methods'_highest_and_lowest_ionisation_energies": [1.9e-13, 1.9e-13]}}, "on_G₀W₀'s_levels": {"G₀W₀_levels_[binding_eV,kinetic_eV,electrons,make-up]": [[6.5, 42.0, 2, "60% Mo 4d, 34% C 2p"], [7.2, 44.5, 1, "73% Mo 4d"], [7.4, 47.9, 1, "84% Mo 4d"], [8.2, 33.4, 1, "80% C 2p"], [8.6, 38.9, 1, "54% C 2p, 43% Mo 4d"], [9.4, 34.0, 2, "80% C 2p"], [9.6, 34.6, 2, "77% C 2p, 20% Mo 4d"], [10.3, 31.8, 2, "82% C 2p"], [12.6, 31.1, 4, "62% C 2p, 31% H 1s"], [13.3, 37.1, 4, "78% C 2p"], [13.4, 27.3, 2, "87% C 2p"], [14.0, 33.3, 6, "69% C 2p, 26% H 1s"], [15.5, 27.5, 2, "62% C 2p, 27% H 1s"], [17.7, 29.1, 3, "46% C 2p, 31% H 1s"], [17.9, 31.1, 1, "37% C 2p, 31% H 1s"], [18.2, 36.5, 4, "48% C 2p, 25% C 2s"], [20.9, 38.1, 2, "48% C 2s, 24% H 1s"], [22.7, 42.2, 4, "55% C 2s, 29% C 2p"], [24.1, 40.4, 2, "64% C 2s"], [27.0, 39.4, 2, "62% C 2s, 24% C 2p"], [43.1, 50.3, 2, "98% Mo 4p", "DFT's"], [44.7, 49.2, 3, "96% Mo 4p", "DFT's"], [45.3, 49.9, 1, "98% Mo 4p", "DFT's"], [71.3, 33.0, 2, "95% Mo 4s", "DFT's"], [279.7, 435.5, 16, "99% C 1s", "DFT's"]], "BEB_cross_section_Å²": {"8 eV": 0.617, "10 eV": 2.1, "12 eV": 4.14, "15 eV": 7.61, "20 eV": 13.5, "30 eV": 21.6, "50 eV": 27.4, "70 eV": 28.3, "100 eV": 27.0, "200 eV": 21.0, "500 eV": 12.1, "1000 eV": 7.32}, "its_peak": {"eV": 68, "Å²": 28.3}, "BEB_rate_coefficient_for_Maxwellian_electrons_m³_per_s": {"kT = 2 eV": 2.5e-15, "kT = 3 eV": 1.3e-14, "kT = 5 eV": 5.8e-14, "kT = 10 eV": 2.4e-13}, "agreement": "Its first level, at 6.45 eV, is 2% below ωB97M-V's vertical ionisation energy without its spin–orbit shift. Its peak is 17% above that on Hartree–Fock's levels, and its rate at kT = 3 eV is 39% above theirs."}, "in_ωB97M-V": {"dipole_moment_D": 1.74, "mean_polarisability_Å³": 19.1}, "atoms_in_ωB97X-D3(BJ)_Å": "Mo 0.000 0.000 0.000; C 0.452 1.281 -1.840; C -0.897 1.544 -1.433; C -0.857 2.184 -0.165; C 0.510 2.285 0.223; C 1.321 1.762 -0.822; H 0.758 0.820 -2.778; H -1.793 1.318 -2.009; H -1.717 2.523 0.412; H 0.875 2.719 1.155; H 2.410 1.722 -0.834; C 0.768 -1.924 -0.752; C -0.324 -2.062 0.175; C -1.615 -1.495 -0.110; H 0.587 -2.042 -1.828; H 1.746 -2.299 -0.430; H -0.107 -2.397 1.203; H -2.373 -1.559 0.679; H -2.031 -1.571 -1.123", "notes_on_the_results": {"doubts": ["The methods disagree on the spin of MoCp(allyl): the singlet is lower in B2GP-PLYP-D3(BJ), by up to 0.10 eV. The relaxed MoCp(allyl) is taken as the triplet in every method."]}, "run_times": ["ωB97X-D3(BJ) relaxations of a neutral species, with its vibrations, and its single points in four functionals and with spin–orbit coupling, and its ions at that structure, its Hartree–Fock orbitals and its dipole in small fields, in PySCF (19 atoms): 1,750 s on 8 vCPUs (AMD EPYC).", "ωB97X-D3(BJ) single points of a neutral and its cation, with the neutral's Hartree–Fock orbitals and G0W0 levels, in PySCF (19 atoms): 319 s on 8 vCPUs (AMD EPYC)."]}